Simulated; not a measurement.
{"formula": "Ca3Au3Zn", "space_group": "C2/m", "property": "orbital make-up of the electronic states", "method": {"name": "r²SCAN, with Löwdin's projections of the states", "program": "our DFT code", "known_error": "In our tests on 61 crystals, our DFT code and VASP agreed within 0.05 eV on a centre and 1 point on a share nine times in ten, but another choice of orbitals often changes a share by 10 to 60% of itself, and typically moves a centre by 0.1 eV, or by 0.3 for an early metal's d and 0.7 for a metal's p."}, "notes": ["Our DFT code projects the states on free atoms' orbitals, made orthogonal by Löwdin's method, and our own script averages over energy, so counts and shares are approximate.", "A shell's centre is the mean energy of the middle 80% of its filled states, over all its element's atoms, and its marks are the means around their 10% and 90% points. Its count includes its share of the bonds, so a formally empty shell has one too.", "In our tests against measurement (in arXiv:1505.05245 and arXiv:2007.11150), r²SCAN put the d states of Zn and Cd 1.6 to 3.2 eV too high.", "Energies are from the Fermi level, and states are counted down to −12 eV, or −17 for Zn 3d. A shell may have gaps between its marks, so its centre is a mean and needn't be a level. Weight in a distant band can pull a mark far out, and the centre too.", "Densities of states are of both spins, and are converged to about 5%, except beside narrow peaks and in dips. Those at the Fermi level are averaged over about 0.1 eV, so beside a steep edge they take in its tail.", "The empty d shell of Ca is projected on for the shares, and not for the counts.", "The d shell of Ca is wide enough to take in part of the neighbours' states, so its weight at the Fermi level can be too high.", "These states are calculated without spin–orbit coupling, which would split Au 5d."], "caution": "Some of these results are doubtful; see the notes after them.", "values": {"filled_shells": {"Au 5d": {"electrons_per_atom": 9.8, "centre_eV": -4.86, "lower_mark_eV": -5.8, "upper_mark_eV": -4.0}, "Zn 3d": {"electrons_per_atom": 10.0, "centre_eV": -7.63, "lower_mark_eV": -7.8, "upper_mark_eV": -7.0}}, "states_at_the_fermi_level_per_eV_per_atom": 0.48, "mean_states_per_eV_per_atom_in_ranges_from_the_fermi_level": {"−1.5 to 0 eV": 0.33, "−0.3 to 0 eV": 0.44, "0 to 0.3 eV": 0.55, "0 to 1.5 eV": 0.63}, "shares_at_the_fermi_level_percent": {"Ca 3d": 40, "Au 5d": 4, "the rest": 56}, "states_at_the_fermi_level_per_eV_per_atom_of_its_element": {"Ca 3d": 0.45, "Au 5d": 0.04, "Zn 3d": 0.005}}, "structure": {"cell": {"a": 11.01, "b": 4.279, "c": 15.007, "beta": 109.55}, "sites": [["Ca", "4i", 0.0264, 0, 0.3863], ["Ca", "4i", 0.1047, 0, 0.9216], ["Ca", "4i", 0.2435, 0, 0.2316], ["Au", "4i", 0.3623, 0, 0.4539], ["Au", "4i", 0.3833, 0, 0.9223], ["Au", "4i", 0.4685, 0, 0.762], ["Zn", "4i", 0.2672, 0, 0.603]], "relaxed_in": "r²SCAN", "starting_structure": "a calculated one from the Alexandria database"}, "ground_state": {"method": "r²SCAN", "program": "our DFT code", "energy_above_hull_meV_per_atom": 22, "magnetic_order": "none"}, "notes_on_the_results": {"notes": ["Within 1.5 eV of the Fermi level the density of states, per eV and atom and averaged over about 0.1 eV, is highest (0.76) at +0.85 eV. Within 1.5 eV of the Fermi level it is lowest (0.25) at −1.40 eV.", "The rest of the states lies in shells that aren't named, such as most elements' outer s, or in no orbital, as between the atoms. At the Fermi level it is so large that the named shells are a poor description. Most metals' empty p shells aren't projected on, so their neighbours' counts and shares take in part of that weight."]}, "run_times": {"this_property": ["Our DFT code, r²SCAN single point with density of states, 2 runs (14 atoms, 9×9×9 k-mesh, 17×17×17 k-mesh for the density of states): 4.1 to 4.2 min each on 16 vCPUs (AMD EPYC).", "Of these, the runs added for the analysis of the shells (methods run: r²SCAN) used 66 vCPU-minutes.", "Of these, the runs added for the analysis of the Fermi level (methods run: r²SCAN) used 65 vCPU-minutes.", "A calculation may also rest on runs that weren't added for it."]}}